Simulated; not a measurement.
{"formula": "Sr3In3Sn8", "space_group": "Immm", "property": "optical response and colour of a metal", "method": {"name": "r²SCAN", "program": "dft", "known_error": "In our tests on 21 metals, its reflectance near 633 nm missed the measured one by 4 percentage points in the median, but by 19 to 28 in copper, TiN and AuAl₂, and in an earlier test by 38 in VN."}, "notes": ["The spectrum is that of independent particles, without local fields or spin–orbit coupling. The free electrons' damping isn't calculated, but taken as 0.1 eV. The transitions between bands are smeared by 0.1 eV, and their lifetimes, which would smooth peaks and dips, are left out.", "A reflectance is a flat surface's at normal incidence, and the colour is that of its mirror reflection in daylight. They and ε are means over polarisations. The film is free-standing and has that mean ε, and the sunlight is AM1.5G. The sphere is far smaller than the wavelength, and a value for a range is a mean over photon energy.", "The lowest plasmon is taken as the first energy at which ε₁ rises through zero with an ε₂ under 2, or under 5 if that zero is sharp. The strongest peak of energy loss can lie far higher. Over 8 eV ε₁ often grazes zero, so the plasmon can be many eV wide, and another zero could have counted. Its energy hasn't been tested against measurement.", "The remaining notes are on the crystal's structure and ground state.", "r²SCAN puts grey tin, the reference for Sn, about 0.1 eV per atom too far below white tin, the metal (against the real difference in Mehl et al., arXiv:2010.07168). So a metal's formation energy can be about 0.1 eV too high for each Sn atom, as our fit to measured intermetallics also finds, with a wide scatter. That changes its energy above the hull only where elemental Sn is a competing phase."], "structure": {"cell": {"a": 5.391, "b": 11.424, "c": 13.712}, "sites": [["Sr", "2a", 0, 0, 0], ["Sr", "4i", 0, 0, 0.2992], ["In", "2d", 0.5, 0, 0.5], ["In", "4h", 0, 0.1758, 0.5], ["Sn", "8l", 0, 0.2726, 0.1406], ["Sn", "8l", 0, 0.3661, 0.3466]], "relaxed_in": "r²SCAN", "starting_structure": "a calculated one from the Alexandria database"}, "values": {"unscreened_plasma_energy_of_free_electrons_eV": 4.13, "least_unscreened_plasma_energy_over_polarisations_eV": 3.33, "polarisation_of_plasmon_and_onset": "along a", "lowest_plasmon_eV": 11.75, "interband_onset_eV": null, "reflectance_percent": {"450 nm": 67, "550 nm": 67, "633 nm": 67, "650 nm": 68}, "permittivity_at_633_nm": {"ε1": -12, "ε2": 25}, "interband_ε2": {"0.5 eV": 96, "0.75 eV": 74, "1 eV": 53, "1.25 eV": 40, "1.5 eV": 35, "2 eV": 24, "3 eV": 14, "5 eV": 3.8}, "plasmonic_quality_−ε1/ε2_at_633_nm": 0.48, "colour_CIELAB": {"L*": 85, "a*": 0, "b*": 0, "C*": 0}, "sunlight_absorbed_by_an_opaque_piece_percent": 30, "daylight_through_a_10_nm_film_percent": 18, "width_of_hyperbolic_range_eV": 0.0, "absorption_of_a_small_sphere_in_water_um2_per_um3": {"400 to 700 nm": 12, "700 to 1350 nm": 3.3}, "mean_interband_ε2_from_800_to_2500_nm": 57}, "ground_state": {"method": "r²SCAN", "program": "dft", "energy_above_hull_meV_per_atom": 118, "magnetic_order": "none"}, "notes_on_the_results": {"notes": ["The free electrons' plasma energy is 4.13 eV (5.2 along a, 3.3 along b and 3.6 along c). The plasmon is given for light polarised along a, where the crystal conducts best. With the transitions between bands, the lowest plasmon lies at 11.75 eV, where that polarisation's ε₁ rises through zero and ε₂, with the free electrons' part, is 0.20.", "For light polarised along a, the ε₂ of the transitions between bands is already over 1 at 0.3 eV, the lowest energy that is looked at, so no onset is given. A clear window, in which it stays under 1 just above the plasmon, is looked for only where the plasmon lies under 5 eV.", "At 633 nm, by axis, ε is −20 + 22i along a, −9.0 + 29i along b and −6.6 + 23i along c. Depending on the polarisation, it reflects 75% along a, 65% along b and 62% along c, a contrast of 13 points.", "The absorption of a small sphere of it in water has no strong, clear peak between 0.5 and 5 eV, but rises to 105 μm² per μm³ by 5 eV. The sphere's plasmon needs ε₁ near −3.5 and a small ε₂."]}, "run_times": {"this_property": ["r²SCAN single point with independent-particle optics (14 atoms, 144 k-points, 221 bands, k·p interpolation between the k-points): 5.7 min on 4 vCPUs (Intel Xeon)."]}}